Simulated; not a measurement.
{"formula": "Rb2KPdF6", "space_group": "I4/m", "property": "band gap", "method": {"name": "HSE06, without phonons or spin–orbit coupling", "program": "dft", "known_error": "In our one test on a magnet of a 4d or 5d metal HSE06's gap was about 2 eV wider than the measured one, and in 44 magnetic insulators of 3d metals it missed by 0.7 eV on average."}, "notes": ["Whether the gap is direct is judged in the zone of the magnetic cell, which is twice as large as the crystal's primitive cell and folds its bands.", "Excitations within a partly filled d shell can absorb light far below this gap.", "The remaining notes are on the crystal's structure and ground state.", "r²SCAN can choose the wrong magnetic order, or give one to a crystal that really has none."], "values": {"band_gap_eV": 3.05, "gap_type": "indirect, but nearly direct", "least_direct_gap_eV": 3.06, "sizes_of_the_largest_moments_within_atomic_spheres_μB": {"Pd": 0.62, "F": 0.12}}, "structure": {"cell": {"a": 6.156, "c": 9.451}, "sites": [["Rb", "4d", 0, 0.5, 0.25], ["K", "2a", 0, 0, 0], ["Pd", "2b", 0, 0, 0.5], ["F", "4e", 0, 0, 0.2681], ["F", "8h", 0.2213, 0.3458, 0]], "relaxed_in": "r²SCAN", "starting_structure": "a calculated one from the Alexandria database"}, "ground_state": {"method": "r²SCAN", "program": "dft", "energy_above_hull_meV_per_atom": 0, "band_gap_eV": 1.27, "magnetic_order": "antiferromagnetic"}, "run_times": {"this_property": ["HSE06 single point with band energies (20 atoms, 24 k-points, bands at 6 k-points, spin-polarised): 75 s on 16 vCPUs (Intel Xeon)."]}}